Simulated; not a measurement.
{"formula": "C4H7N3O", "space_group": "P2_1/c", "property": "Bader charges", "method": {"name": "r²SCAN+rVV10, with Bader's analysis of the density", "program": "our DFT code", "known_error": "In our tests on over 100 crystals, our DFT code's and VASP's mean charges of an element differed by 0.01 e in the median, and by about 0.3 e at most, in perchlorates, where our DFT code's match a calculation with all the electrons."}, "notes": ["Sites are numbered by element in the order of the structure's list, and are given only where an element's atoms differ by 0.05 e or more.", "A Bader charge is not an oxidation state: in a salt it's usually smaller, and in an alloy it also counts how the atoms share the space.", "Our own script averages the atoms' charges, and gives any maximum of the density on a bond between two like atoms of a non-metal or metalloid to those atoms.", "The remaining notes are on the crystal's structure and ground state.", "In a crystal of molecules, the gap in r²SCAN+rVV10 was typically 35 to 45% narrower than by G₀W₀ in our tests."], "structure": {"cell": {"a": 5.587, "b": 13.857, "c": 6.84, "beta": 107.69}, "sites": [["C", "4e", 0.0133, 0.1524, 0.4249], ["C", "4e", 0.2198, 0.6092, 0.4412], ["C", "4e", 0.3095, 0.5615, 0.1132], ["C", "4e", 0.437, 0.6747, 0.5487], ["H", "4e", 0.0469, 0.6336, 0.4673], ["H", "4e", 0.1552, 0.1961, 0.3905], ["H", "4e", 0.2085, 0.1395, 0.8486], ["H", "4e", 0.2574, 0.5351, 0.496], ["H", "4e", 0.3939, 0.7487, 0.4913], ["H", "4e", 0.4542, 0.6742, 0.7125], ["H", "4e", 0.4754, 0.519, 0.1841], ["O", "4e", 0.3383, 0.1426, 0.9855], ["N", "4e", 0.0037, 0.634, 0.8915], ["N", "4e", 0.1754, 0.6084, 0.2195], ["N", "4e", 0.2097, 0.5753, 0.9153]], "relaxed_in": "r²SCAN+rVV10", "starting_structure": "a measured one from the Crystallography Open Database"}, "values": {"mean_charges_e": {"C": 0.75, "H": 0.17, "O": -1.21, "N": -0.98}, "charges_of_unlike_sites_e": {"C1": 1.07, "C2": 0.33, "C3": 1.05, "C4": 0.54, "H1": 0.09, "H2": 0.15, "H3": 0.62, "H4": 0.08, "H5": 0.01, "H6": 0.04, "H7": 0.17, "N1": -0.82, "N2": -1.35, "N3": -0.78}, "mean_basin_volumes_Å3": {"C": 8.2, "H": 5.3, "O": 16.6, "N": 13.2}}, "ground_state": {"method": "r²SCAN+rVV10", "program": "our DFT code", "energy_above_hull_meV_per_atom": 232, "magnetic_order": "none"}, "notes_on_the_results": {"notes": ["The remaining notes are on the crystal's structure and ground state.", "Its volume ends 6% smaller than in the measured structure from which it began. The calculation leaves out thermal and zero-point expansion."]}, "run_times": {"this_property": ["Our DFT code, r²SCAN+rVV10 single point with Bader charges (60 atoms, 80 k-points): 34 s on 16 vCPUs (AMD EPYC)."]}}